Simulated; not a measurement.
{"formula": "C19H13BrO2", "space_group": "P2_1", "property": "orbital make-up of the electronic states", "method": {"name": "r²SCAN+rVV10, with Löwdin's projections of the states", "program": "our DFT code", "known_error": "In our tests on 61 crystals, our DFT code and VASP agreed within 0.05 eV on a centre and 1 point on a share nine times in ten, but another choice of orbitals often changes a share by 10 to 60% of itself, and typically moves a centre by 0.1 eV, or by 0.3 for an early metal's d and 0.7 for a metal's p."}, "notes": ["Our DFT code projects the states on free atoms' orbitals, made orthogonal by Löwdin's method, and our own script averages over energy, so counts and shares are approximate.", "A shell's centre is the mean energy of the middle 80% of its filled states, over all its element's atoms, and its marks are the means around their 10% and 90% points. Its count includes its share of the bonds, so a formally empty shell has one too.", "What a shell has below the lowest energy that is counted, as in the 2s bands of N, O and F, is left out, so its count can be short.", "Energies are from the valence-band top, and states are counted down to −12 eV. A shell may have gaps between its marks, so its centre is a mean and needn't be a level. Weight in a distant band can pull a mark far out, and the centre too.", "The shares of the highest filled and the lowest empty state are means over any states that are degenerate with them. Those within 0.3 eV can differ, since a flatter band nearby can outweigh that state.", "The rest of the states lies in shells that aren't named, such as most elements' outer s, or in no orbital, as between the atoms.", "These states are calculated without spin–orbit coupling, which would split Br 4p.", "The remaining notes are on the crystal's structure and ground state.", "In a crystal of molecules, the gap in r²SCAN+rVV10 was typically 35 to 45% narrower than by G₀W₀ in our tests."], "structure": {"cell": {"a": 8.283, "b": 5.507, "c": 15.675, "beta": 99.61}, "sites": [["C", "2a", 0.0251, 0.0067, 0.4284], ["C", "2a", 0.0375, 0.6397, 0.3452], ["C", "2a", 0.0519, 0.3091, 0.6164], ["C", "2a", 0.1507, 0.6438, 0.9963], ["C", "2a", 0.163, 0.5777, 0.9131], ["C", "2a", 0.1937, 0.0314, 0.4373], ["C", "2a", 0.2055, 0.6673, 0.3508], ["C", "2a", 0.2269, 0.8575, 0.0325], ["C", "2a", 0.2529, 0.7221, 0.8631], ["C", "2a", 0.2839, 0.8628, 0.3982], ["C", "2a", 0.2681, 0.6596, 0.7773], ["C", "2a", 0.313, 0.5, 0.3098], ["C", "2a", 0.3147, 0.0025, 0.9856], ["C", "2a", 0.3303, 0.9381, 0.9], ["C", "2a", 0.3584, 0.7994, 0.7302], ["C", "2a", 0.423, 0.0779, 0.8501], ["C", "2a", 0.447, 0.6492, 0.2789], ["C", "2a", 0.4398, 0.0092, 0.7677], ["C", "2a", 0.4636, 0.887, 0.4098], ["H", "2a", 0.0243, -0.0119, 0.6902], ["H", "2a", 0.0467, 0.6385, 0.5428], ["H", "2a", 0.0823, 0.5317, 0.0344], ["H", "2a", 0.1052, 0.4127, 0.8849], ["H", "2a", 0.183, 0.2865, 0.6214], ["H", "2a", 0.2156, 0.9071, 0.0982], ["H", "2a", 0.2068, 0.4975, 0.7494], ["H", "2a", 0.2575, 0.1804, 0.4738], ["H", "2a", 0.3682, 0.3608, 0.3551], ["H", "2a", 0.3736, 0.167, 0.0136], ["H", "2a", 0.3675, 0.7488, 0.6642], ["H", "2a", 0.3911, 0.7981, 0.2379], ["H", "2a", 0.4844, 0.2394, 0.8788], ["O", "2a", 0.4546, 0.5143, 0.5365], ["O", "2a", 0.4573, 0.2562, 0.6438], ["Br", "2a", 0.1903, 0.3184, 0.2121]], "relaxed_in": "r²SCAN+rVV10", "starting_structure": "a measured one from the Crystallography Open Database"}, "values": {"filled_shells": {"C 2p": {"electrons_per_atom": 2.8, "centre_eV": -4.95, "lower_mark_eV": -9.6, "upper_mark_eV": -1.2}, "H 1s": {"electrons_per_atom": 0.7, "centre_eV": -5.83, "lower_mark_eV": -10.0, "upper_mark_eV": -2.9}, "O 2p": {"electrons_per_atom": 4.5, "centre_eV": -4.2, "lower_mark_eV": -8.7, "upper_mark_eV": -1.4}, "Br 4p": {"electrons_per_atom": 5.1, "centre_eV": -2.33, "lower_mark_eV": -5.3, "upper_mark_eV": -1.4}}, "shares_within_0.3_eV_of_the_valence_band_top_percent": {"C 2p": 98, "O 2p": 1, "Br 4p": 1, "the rest": 1}, "shares_within_0.3_eV_of_the_conduction_band_bottom_percent": {"C 2p": 77, "O 2p": 16, "H 1s": 1, "Br 4p": 1, "the rest": 5}, "shares_of_the_highest_filled_state_percent": {"C 2p": 98, "O 2p": 1, "Br 4p": 1, "the rest": 1}, "shares_of_the_lowest_empty_state_percent": {"C 2p": 77, "O 2p": 15, "H 1s": 1, "Br 4p": 1, "the rest": 5}}, "ground_state": {"method": "r²SCAN+rVV10", "program": "our DFT code", "energy_above_hull_meV_per_atom": 194, "magnetic_order": "none"}, "run_times": {"this_property": ["Our DFT code, r²SCAN+rVV10 single point with density of states (70 atoms, 45 k-points, 280-point k-mesh for the density of states): 7.0 min on 16 vCPUs (Intel Xeon)."]}}